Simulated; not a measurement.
{"formula": "(NH4)2Mg3(SO4)3(OH)2·2H2O", "space_group": "Cmc2_1", "property": "orbital make-up of the electronic states", "method": {"name": "r²SCAN+rVV10, with Löwdin's projections of the states", "program": "our DFT code", "known_error": "In our tests on 61 crystals, our DFT code and VASP agreed within 0.05 eV on a centre and 1 point on a share nine times in ten, but another choice of orbitals often changes a share by 10 to 60% of itself, and typically moves a centre by 0.1 eV, or by 0.3 for an early metal's d and 0.7 for a metal's p."}, "notes": ["Our DFT code projects the states on free atoms' orbitals, made orthogonal by Löwdin's method, and our own script averages over energy, so counts and shares are approximate.", "A shell's centre is the mean energy of the middle 80% of its filled states, over all its element's atoms, and its marks are the means around their 10% and 90% points. Its count includes its share of the bonds, so a formally empty shell has one too.", "What a shell has below the lowest energy that is counted, as in the 2s bands of N, O and F, is left out, so its count can be short.", "Energies are from the valence-band top, and states are counted down to −12 eV. A shell may have gaps between its marks, so its centre is a mean and needn't be a level. Weight in a distant band can pull a mark far out, and the centre too.", "The shares of the highest filled and the lowest empty state are means over any states that are degenerate with them. Those within 0.3 eV can differ, since a flatter band nearby can outweigh that state.", "The remaining notes are on the crystal's structure and ground state.", "The gap in r²SCAN+rVV10 is typically 20 to 30% too narrow, by our tests."], "caution": "Some of these results are doubtful; see the notes after them.", "values": {"filled_shells": {"N 2p": {"electrons_per_atom": 4.2, "centre_eV": -7.07, "lower_mark_eV": -7.4, "upper_mark_eV": -5.2}, "H 1s": {"electrons_per_atom": 0.4, "centre_eV": -6.99, "lower_mark_eV": -7.9, "upper_mark_eV": -4.8}, "S 3p": {"electrons_per_atom": 1.2, "centre_eV": -6.02, "lower_mark_eV": -7.1, "upper_mark_eV": -3.9}, "O 2p": {"electrons_per_atom": 5.0, "centre_eV": -2.87, "lower_mark_eV": -6.8, "upper_mark_eV": -0.4}}, "shares_within_0.3_eV_of_the_valence_band_top_percent": {"O 2p": 99, "the rest": 1}, "shares_within_0.3_eV_of_the_conduction_band_bottom_percent": {"H 1s": 34, "O 2p": 3, "the rest": 62}, "shares_of_the_highest_filled_state_percent": {"O 2p": 99, "the rest": 1}, "shares_of_the_lowest_empty_state_percent": {"H 1s": 34, "O 2p": 2, "the rest": 64}}, "structure": {"cell": {"a": 17.955, "b": 7.447, "c": 9.773}, "sites": [["N", "8b", 0.1943, 0.0357, 0.0023], ["H", "4a", 0, 0.1958, 0.5068], ["H", "4a", 0, 0.473, 0.7565], ["H", "8b", 0.084, 0.1664, 0.7125], ["H", "8b", 0.1631, 0.2575, 0.7113], ["H", "8b", 0.1571, 0.0532, 0.5458], ["H", "8b", 0.219, 0.0207, 0.4177], ["H", "8b", 0.1677, 0.1528, 0.9777], ["H", "8b", 0.2354, 0.059, 0.0731], ["Mg", "4a", 0, 0.1984, 0.26], ["Mg", "8b", 0.085, 0.4602, 0.5432], ["S", "4a", 0, 0.1879, 0.939], ["S", "8b", 0.1725, 0.2994, 0.2694], ["O", "4a", 0, 0.0772, 0.8125], ["O", "4a", 0, 0.0707, 0.0606], ["O", "4a", 0, 0.3074, 0.4555], ["O", "4a", 0, 0.4531, 0.1753], ["O", "8b", 0.0672, 0.3026, 0.9363], ["O", "8b", 0.1136, 0.1605, 0.2592], ["O", "8b", 0.1189, 0.2325, 0.6549], ["O", "8b", 0.1605, 0.4091, 0.3931], ["O", "8b", 0.1711, 0.413, 0.1447], ["O", "8b", 0.2455, 0.209, 0.279]], "relaxed_in": "r²SCAN+rVV10", "starting_structure": "a measured one from the Crystallography Open Database"}, "ground_state": {"method": "r²SCAN+rVV10", "program": "our DFT code", "energy_above_hull_meV_per_atom": 0, "magnetic_order": "none"}, "notes_on_the_results": {"notes": ["The rest of the states lies in shells that aren't named, such as most elements' outer s, or in no orbital, as between the atoms. At the conduction-band bottom it is so large that the named shells are a poor description. Most metals' empty p shells aren't projected on, so their neighbours' counts and shares take in part of that weight."]}, "run_times": {"this_property": ["Our DFT code, r²SCAN+rVV10 single point with density of states (76 atoms, 48 k-points, 384-point k-mesh for the density of states): 4.1 min on 16 vCPUs (AMD EPYC)."]}}